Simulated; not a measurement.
{"conductor": "Mo (bcc)", "grain_boundary": "asymmetric 52.2° boundary (3 -4 0)/(2 -11 10) (Σ75)", "guest": "S", "series": ["S at the asymmetric 52.2° boundary (3 -4 0)/(2 -11 10) (Σ75) of Mo (bcc)", "2.69 guests per nm² at the asymmetric 52.2° boundary (3 -4 0)/(2 -11 10) (Σ75) of Mo (bcc)"], "method_of_the_energies": "Plane-wave PAW DFT in our DFT code, at 0 K, without vibrations or spin–orbit coupling. The periodic cell has 302 atoms, and two boundaries about 16 Å apart, which an inversion makes alike. r²SCAN relaxed its atoms (to 0.015 eV/Å, on a coarser mesh, and without the program's test for saddles) and its third vector. The energies are single points on a mesh of 14 k-points in the whole zone, in a single layer along the normal, with a Gaussian smearing of 0.15 eV extrapolated to none, and with the search for lower electronic states on. Those in PBEsol and RPBE are on r²SCAN's structures, scaled evenly to each method's own bulk volume. The plane waves fade out smoothly around 540 eV in r²SCAN, 510 eV in PBEsol and 510 eV in RPBE. The segregation energy is the mean cost of moving a guest to the boundary from the perfect crystal, so a negative one favours the boundary. In the perfect crystal the guest has the lowest of 3 forms that r²SCAN relaxed, in holes that a learned potential proposed or in an atom's place. That cell is fixed, and has 144 sites and 64 k-points. Any of the host's atoms that are gained or lost count at the bulk's energy. The clean boundary has the same cutoffs and k-points.", "method_of_the_resistance": "Landauer transmission at zero bias between two semi-infinite perfect crystals, from plane-wave PAW DFT in our DFT code, in r²SCAN, PBEsol and LAK (the meta-GGA of Lebeda, Aschebrock and Kümmel), all on one structure. The junction's potential comes from a slab of 440 atoms, with about 15 Å or more of each crystal, k-points that span 38 Å or more, a Gaussian smearing of 0.1 eV and no search for lower electronic states. Each crystal's potential comes from a bulk run of its own. The plane waves fade out smoothly around 540 eV in r²SCAN, 510 eV in PBEsol and 570 eV in LAK. The conductance per area, G, is averaged over the electrons' energies at 300 K, with the atoms at rest, and is summed over 32 inequivalent k-points in r²SCAN, on a fixed mesh of 10×6. With G₁ and G₂ the perfect crystals' ballistic conductances, the specific resistance is 1/G − (1/G₁ + 1/G₂)/2, a formula that takes the arriving electrons' directions to be randomised. 1 fΩ m² is 10⁻¹⁵ Ω m². The junction is one boundary of the periodic cell, cut midway to the next on each side, and not relaxed again. The program's second, refined self-consistent run was left out.", "structure_found_by": "The clean boundary is the lowest that r²SCAN relaxed after a search on learned potentials. Each of its repeats was given 4 guests. 2 independent searches, and one more from their best, made 3,673 trials on the learned NEP89 and PET-MAD-XS, many with annealing, that varied the guests' places and the host's atoms. The learned PET-MAD ranked the best, and another learned potential annealed the lowest again. r²SCAN relaxed 8 candidates, and this is the lowest that ended soundly, as the relaxation's mesh ranked them. No larger repeat was tried, and the search kept the boundary to a layer about 10 Å thick. The host could rebuild, so the added resistance includes any change of the host's own form, and the segregation energy any gain that the clean boundary's search had missed.", "tests": "For three lone O and C atoms at such boundaries in Ru and Cu, finer meshes at the boundary changed the segregation energy by at most 0.025 eV (2.5%). A finer sum over k-points, with 15 Å of each crystal in place of 11, changed the added resistance by at most 3% of itself. Thicker grains weren't tested with a guest. Without one, grains about 1.7 times as thick changed the resistance by 7% in MoSi2, by 4% in Cu and by under 2% in seven other conductors. On 15 ordered grain boundaries in 11 conductors, 25 Å of each crystal in the slab changed the resistance by at most 0.5%. As a second code, SIESTA with TBtrans repeated 21 of our smaller general boundaries and faults in PBEsol, on the same structures and by the same formula. Of those, 9 had guests, and all were drawn at random. Our DFT code's whole resistance differed from SIESTA's by a median 0.9%, and by at most 19%.", "lab_check": "We found no usable measurement of what a known amount of an impurity adds to a boundary's resistance. On elemental metals' clean boundaries this method missed its lab check, as in earlier studies, since real polycrystals resisted up to several times as much. These energies haven't been compared with measurements.", "geometry": {"chosen": "At random, from the boundaries with unlike planes on the two sides that fit a small periodic cell, are turned by over 15° and lie over 10° from a symmetric one, leaving out those near Σ3 to Σ11. It stands for a general boundary, but isn't a draw from a real film's.", "lower grain": {"plane": "(3 -4 0)", "along_x": "[0 0 -1]"}, "upper grain": {"plane": "(2 -11 10)", "along_x": "[-1 -2 -2]"}, "disorientation_deg": 52.2, "that_smallest_equivalent_rotation's_axis_from_the_boundary's_normal_deg": 90, "sigma": 75, "largest_strain_of_either_grain_in_the_plane_percent": 0.0, "r²SCAN_lattice_constants_A": [3.151, 3.151, 3.151]}, "guests_per_nm2": 2.69, "segregation_energy_eV": {"r²SCAN": -2.98, "PBEsol": -2.69, "RPBE": -2.63}, "resistance": {"r²SCAN": {"specific_resistance_fOhm_m2": 1.09, "conductance_per_fOhm_m2": 0.5157, "perfect_crystal's_ballistic_conductance_per_fOhm_m2": {"lower grain": 1.19, "upper grain": 1.17}, "percent_of_channels_reflected": {"lower grain": 56.5, "upper grain": 55.9}, "percent_that_must_reflect_for_want_of_a_channel_at_the_same_wavevector_of_this_cell": {"lower grain": 6.0, "upper grain": 4.0}, "change_in_the_resistance_on_every_other_k_point_percent": -0.4}, "PBEsol": {"specific_resistance_fOhm_m2": 1.03, "conductance_per_fOhm_m2": 0.5395, "perfect_crystal's_ballistic_conductance_per_fOhm_m2": {"lower grain": 1.22, "upper grain": 1.21}, "percent_of_channels_reflected": {"lower grain": 56.0, "upper grain": 55.3}, "percent_that_must_reflect_for_want_of_a_channel_at_the_same_wavevector_of_this_cell": {"lower grain": 5.0, "upper grain": 4.0}, "change_in_the_resistance_on_every_other_k_point_percent": -0.8}, "LAK": {"specific_resistance_fOhm_m2": 1.16, "conductance_per_fOhm_m2": 0.489, "perfect_crystal's_ballistic_conductance_per_fOhm_m2": {"lower grain": 1.15, "upper grain": 1.13}, "percent_of_channels_reflected": {"lower grain": 57.3, "upper grain": 56.6}, "percent_that_must_reflect_for_want_of_a_channel_at_the_same_wavevector_of_this_cell": {"lower grain": 6.0, "upper grain": 4.0}, "change_in_the_resistance_on_every_other_k_point_percent": -0.5}}, "its_range_across_methods_as_percent_of_their_mean": 12.2, "resistivity_that_one_such_boundary_across_a_line_every_10_nm_would_add_uOhm_cm": {"r²SCAN": 10.9, "PBEsol": 10.3, "LAK": 11.6}, "the_clean_boundary": {"r²SCAN_energy_J_m2": 2.03, "specific_resistance_fOhm_m2": {"r²SCAN": 0.945, "PBEsol": 0.906, "LAK": 0.999}}, "added_resistance": {"fOhm_m2": {"r²SCAN": 0.145, "PBEsol": 0.125, "LAK": 0.166}, "as_percent_of_the_clean": {"r²SCAN": 15.4, "PBEsol": 13.8, "LAK": 16.6}, "agreement": "Every method has the resistance rise.", "fOhm_m2_on_every_other_k_point": {"r²SCAN": 0.144, "PBEsol": 0.117, "LAK": 0.163}}, "the_boundary": {"about": "In r²SCAN, against the perfect crystal with as many atoms. An atom is disturbed if its dozen or so nearest neighbours lie, as a root mean square, over 0.27 Å from their places on either side. Those counts, the distances and the holes are of the host's atoms alone. A guest's neighbours reach to 1.25 times its shortest bond to another element, allowing for the atoms' sizes.", "guests": [{"height_over_the_boundary's_plane_A": -0.5, "neighbours_A": [["Mo", 2.34], ["Mo", 2.39], ["Mo", 2.44], ["Mo", 2.47], ["Mo", 2.48], ["Mo", 2.64], ["Mo", 2.68], ["Mo", 2.81]], "Voronoi_volume_A3": 13.2, "Bader_charge_e": -1.27}, {"height_over_the_boundary's_plane_A": -0.5, "neighbours_A": [["Mo", 2.31], ["Mo", 2.32], ["Mo", 2.5], ["Mo", 2.54], ["Mo", 2.59], ["Mo", 2.7], ["Mo", 2.8], ["Mo", 2.82]], "Voronoi_volume_A3": 13.8, "Bader_charge_e": -1.21}, {"height_over_the_boundary's_plane_A": 0.6, "neighbours_A": [["Mo", 2.38], ["Mo", 2.4], ["Mo", 2.42], ["Mo", 2.46], ["Mo", 2.47], ["Mo", 2.48], ["Mo", 2.74], ["Mo", 2.82]], "Voronoi_volume_A3": 13.2, "Bader_charge_e": -1.25}, {"height_over_the_boundary's_plane_A": 0.7, "neighbours_A": [["Mo", 2.32], ["Mo", 2.32], ["Mo", 2.44], ["Mo", 2.49], ["Mo", 2.54], ["Mo", 2.58], ["Mo", 2.68]], "Voronoi_volume_A3": 13.8, "Bader_charge_e": -1.2}], "the_guest_in_the_bulk": {"sort": "in an atom's place", "neighbours_A": [["Mo", 2.56], ["Mo", 2.56], ["Mo", 2.58], ["Mo", 2.59], ["Mo", 2.86], ["Mo", 2.86], ["Mo", 2.89], ["Mo", 2.89], ["Mo", 2.95], ["Mo", 3.17], ["Mo", 3.19], ["Mo", 3.19]], "Voronoi_volume_A3": 15.5, "Bader_charge_e": -1.05}, "with_the_guests": {"repeat's_area_A2": 148.9, "excess_volume_A3_per_A2": 0.49, "disturbed_atoms_per_nm2": 31.6, "thickness_of_their_layer_A": 5.4, "change_in_pairs_within_3.8_A_per_nm2": {"Mo–Mo": -14.8}, "shortest_distances_A": {"Mo–Mo": {"here": 2.46, "in_the_bulk": 2.73}}, "roomiest_hole's_distance_to_its_atoms_A": {"here": 2.41, "in_the_bulk": 1.76}}, "clean": {"repeat's_area_A2": 148.9, "excess_volume_A3_per_A2": 0.23, "disturbed_atoms_per_nm2": 31.6, "thickness_of_their_layer_A": 5.2, "change_in_pairs_within_3.8_A_per_nm2": {"Mo–Mo": -7.4}, "shortest_distances_A": {"Mo–Mo": {"here": 2.39, "in_the_bulk": 2.73}}, "roomiest_hole's_distance_to_its_atoms_A": {"here": 2.23, "in_the_bulk": 1.76}}}, "structure": {"repeat_in_the_plane_A": [[9.4523, 0.0, 0.0], [-3.1508, 15.7539, 0.0]], "lower_crystal": {"fills_the_heights_below_A": -0.158, "vectors_A": [[-3.1508, 0.0, 0.0], [0.0, -15.7539, 0.0], [1.5754, -2.2055, 0.3151]], "atoms_A": [["Mo", 1.575, 7.877, 0.0]]}, "atoms_between_A": [["Mo", 4.726, 7.879, -0.002], ["Mo", -1.575, 7.877, 0.0], ["Mo", 1.575, 7.875, 0.002], ["Mo", 6.316, 5.679, 0.319], ["Mo", 3.167, 5.683, 0.319], ["Mo", 0.015, 5.678, 0.327], ["Mo", 7.899, 3.48, 0.631], ["Mo", 4.749, 3.481, 0.634], ["Mo", 1.597, 3.476, 0.641], ["Mo", 0.011, 1.267, 0.934], ["Mo", 6.312, 1.269, 0.934], ["Mo", 3.164, 1.26, 0.942], ["Mo", 4.717, 14.798, 1.251], ["Mo", 1.566, 14.796, 1.251], ["Mo", -1.585, 14.8, 1.255], ["Mo", 6.281, 12.597, 1.57], ["Mo", 3.126, 12.599, 1.572], ["Mo", -0.022, 12.599, 1.579], ["Mo", 4.694, 10.409, 1.89], ["Mo", -1.606, 10.396, 1.89], ["Mo", 1.546, 10.395, 1.898], ["Mo", 6.283, 8.182, 2.212], ["Mo", -0.007, 8.179, 2.212], ["Mo", 3.138, 8.18, 2.227], ["Mo", 7.896, 5.987, 2.547], ["Mo", 4.738, 5.989, 2.549], ["Mo", 1.589, 5.984, 2.552], ["Mo", 6.336, 3.805, 2.84], ["Mo", 3.182, 3.805, 2.844], ["Mo", 0.033, 3.793, 2.851], ["Mo", 4.76, 1.572, 3.111], ["Mo", 7.913, 1.579, 3.116], ["Mo", 1.602, 1.579, 3.125], ["Mo", 6.318, 15.117, 3.419], ["Mo", 3.162, 15.111, 3.419], ["Mo", -0.008, 15.105, 3.46], ["Mo", -1.617, 12.927, 3.785], ["Mo", 4.683, 12.947, 3.793], ["Mo", 1.526, 12.931, 3.794], ["Mo", 6.231, 10.749, 4.07], ["Mo", 3.089, 10.737, 4.074], ["Mo", -0.064, 10.736, 4.079], ["Mo", -1.629, 8.486, 4.375], ["Mo", 4.681, 8.512, 4.403], ["Mo", 1.558, 8.476, 4.404], ["Mo", 6.338, 6.271, 4.812], ["Mo", 3.172, 6.285, 4.826], ["Mo", 0.04, 6.237, 4.834], ["Mo", 4.805, 4.116, 5.054], ["Mo", 1.637, 4.104, 5.072], ["Mo", 7.951, 4.109, 5.088], ["Mo", 3.23, 1.929, 5.229], ["Mo", 6.368, 1.911, 5.236], ["Mo", 0.076, 1.868, 5.277], ["Mo", 4.762, 15.427, 5.595], ["Mo", 1.6, 15.415, 5.624], ["Mo", -1.587, 15.408, 5.646], ["Mo", 2.989, 13.173, 6.048], ["Mo", 6.208, 13.298, 6.057], ["Mo", -0.139, 13.184, 6.158], ["Mo", 1.395, 11.034, 6.261], ["Mo", 4.581, 11.146, 6.275], ["Mo", -1.735, 11.107, 6.281], ["Mo", -0.149, 8.763, 6.384], ["Mo", 6.214, 8.856, 6.438], ["Mo", 3.111, 8.934, 6.547], ["Mo", 4.805, 6.504, 7.015], ["Mo", 1.63, 6.462, 7.16], ["Mo", 8.0, 6.519, 7.251], ["Mo", 3.359, 4.277, 7.32], ["Mo", 6.503, 4.292, 7.334], ["S", 3.265, 0.108, 7.374], ["Mo", 1.779, 2.038, 7.375], ["Mo", 8.025, 1.949, 7.384], ["Mo", 0.154, 4.206, 7.385], ["Mo", 4.96, 2.13, 7.395], ["S", 3.366, 15.321, 7.447], ["Mo", 0.995, 9.058, 8.537], ["S", 6.305, 7.731, 8.558], ["Mo", 2.617, 11.227, 8.563], ["Mo", -1.591, 9.648, 8.572], ["S", 3.113, 7.847, 8.598], ["Mo", 5.174, 10.316, 8.606], ["Mo", 6.742, 12.522, 8.625], ["Mo", -0.053, 11.9, 8.638], ["Mo", 4.192, 13.322, 8.695], ["Mo", 1.437, 14.069, 8.859], ["Mo", -1.304, 14.818, 8.99], ["Mo", 5.652, 15.57, 9.041], ["Mo", 6.13, 0.622, 9.462], ["Mo", 3.406, 1.305, 9.546], ["Mo", 0.663, 2.099, 9.637], ["Mo", 7.549, 2.894, 9.667], ["Mo", 2.263, 4.225, 9.725], ["Mo", 4.915, 3.533, 9.745], ["Mo", -0.331, 5.074, 9.839], ["Mo", 6.527, 5.762, 9.943], ["Mo", 3.935, 6.334, 10.149], ["Mo", 1.331, 7.11, 10.315], ["Mo", -1.161, 7.902, 10.437], ["Mo", 3.05, 9.378, 10.619], ["Mo", 5.666, 8.692, 10.637], ["Mo", 0.421, 10.191, 10.769], ["Mo", 7.245, 10.917, 10.831], ["Mo", 4.602, 11.621, 10.879], ["Mo", 1.981, 12.391, 10.945], ["Mo", -0.687, 13.102, 11.026], ["Mo", 6.129, 13.822, 11.121], ["Mo", 3.518, 14.543, 11.28], ["Mo", 0.855, 15.267, 11.378], ["Mo", 1.342, 0.234, 11.499], ["Mo", 8.168, 0.975, 11.624], ["Mo", 5.533, 1.747, 11.774], ["Mo", 2.884, 2.454, 11.856], ["Mo", 0.258, 3.209, 11.953], ["Mo", 7.101, 3.942, 12.038], ["Mo", 4.478, 4.648, 12.151], ["Mo", 1.858, 5.384, 12.244], ["Mo", -0.76, 6.125, 12.359], ["Mo", 6.088, 6.847, 12.482], ["Mo", 3.483, 7.597, 12.589], ["Mo", 0.876, 8.34, 12.693], ["Mo", -1.736, 9.093, 12.81], ["Mo", 5.086, 9.84, 12.936], ["Mo", 2.483, 10.564, 13.0], ["Mo", -0.145, 11.311, 13.106], ["Mo", 6.672, 12.052, 13.193], ["Mo", 4.041, 12.772, 13.279], ["Mo", 1.402, 13.5, 13.382], ["Mo", -1.235, 14.24, 13.482], ["Mo", 5.582, 14.966, 13.6], ["Mo", 2.941, 15.696, 13.716], ["Mo", 3.453, 0.673, 13.829], ["Mo", 0.816, 1.406, 13.934], ["Mo", 7.646, 2.144, 14.049], ["Mo", 5.013, 2.882, 14.147], ["Mo", 2.385, 3.615, 14.253], ["Mo", -0.238, 4.352, 14.351], ["Mo", 6.596, 5.083, 14.466], ["Mo", 3.978, 5.822, 14.563], ["Mo", 1.362, 6.558, 14.67], ["Mo", -1.249, 7.298, 14.777], ["Mo", 5.585, 8.038, 14.891], ["Mo", 2.967, 8.775, 14.993], ["Mo", 0.348, 9.518, 15.098], ["Mo", 7.18, 10.256, 15.212], ["Mo", 4.559, 10.996, 15.304], ["Mo", 1.934, 11.727, 15.408], ["Mo", -0.694, 12.462, 15.506], ["Mo", 6.13, 13.196, 15.613], ["Mo", 3.493, 13.926, 15.718], ["Mo", 0.861, 14.655, 15.823], ["Mo", -1.775, 15.388, 15.933]], "upper_crystal": {"fills_the_heights_above_A": 15.985, "vectors_A": [[-9.4523, 0.0, 0.0], [3.1508, -15.7539, 0.0], [-2.6256, 0.7352, 0.105]], "atoms_A": [["Mo", 1.376, -0.366, 15.933]]}}, "run_times": ["search for the boundary's low forms, on the learned potentials NEP89, PET-MAD-XS and PET-MAD, 3 runs: 4,717 to 4,916 s each on 32 vCPUs (AMD EPYC, Intel Xeon).", "anneals by molecular dynamics, and relaxations with a learned potential, and not DFT (302 atoms): 695 s on one shared H100.", "r²SCAN relaxation of a form of the boundary, in our DFT code, 8 runs (302 atoms): 24 to 43 s each on one H200.", "r²SCAN single points of the grains' perfect crystals, in our DFT code, 2 runs (1 atoms): 7 to 11 s each on one H200.", "r²SCAN relaxation of the clean boundary, in our DFT code (294 atoms): 13 s on one H200.", "relaxations of the guest in the perfect crystal's holes, on the learned potential PET-MAD (145 atoms): 104 s on 32 vCPUs (AMD EPYC).", "r²SCAN relaxation of the guest in the perfect crystal, in our DFT code, 3 runs (144 to 145 atoms): 14 to 29 s each on one H200.", "r²SCAN single point of the perfect supercell, in our DFT code, 2 runs (144 atoms): 8 to 79 s each on one H200.", "r²SCAN single point of the guest in the perfect crystal, in our DFT code (144 atoms): 94 s on one H200.", "PBEsol relaxation of the bulk, in our DFT code (1 atoms): 7 s on 16 vCPUs (AMD EPYC).", "PBEsol single point of the guest in the perfect crystal, in our DFT code (144 atoms): 56 s on one H200.", "PBEsol single point of the perfect supercell, in our DFT code (144 atoms): 38 s on one H200.", "RPBE relaxation of the bulk, in our DFT code (1 atoms): 9 s on 16 vCPUs (AMD EPYC).", "RPBE single point of the guest in the perfect crystal, in our DFT code (144 atoms): 61 s on one H200.", "RPBE single point of the perfect supercell, in our DFT code (144 atoms): 38 s on one H200.", "r²SCAN single point of the bicrystal with its guests, in our DFT code (302 atoms): 170 s on one H200.", "PBEsol single point of the bicrystal with its guests, in our DFT code (302 atoms): 87 s on one H200.", "PBEsol single points of the grains' perfect crystals, in our DFT code (1 atoms): 12 s on one H200.", "RPBE single point of the bicrystal with its guests, in our DFT code (302 atoms): 91 s on one H200.", "RPBE single points of the grains' perfect crystals, in our DFT code (1 atoms): 12 s on one H200.", "r²SCAN single point of the bicrystal, in our DFT code (294 atoms): 154 s on one H200.", "PBEsol single point of the bicrystal, in our DFT code (294 atoms): 83 s on one H200.", "RPBE single point of the bicrystal, in our DFT code (294 atoms): 97 s on one H100.", "r²SCAN transmission in our DFT code, 2 runs (436 to 440 atoms): 512 to 521 s each on one H200.", "PBEsol transmission in our DFT code, 2 runs (436 to 440 atoms): 451 to 469 s each on one H200.", "LAK transmission in our DFT code, 2 runs (436 to 440 atoms): 579 to 591 s each on one H200.", "r²SCAN relaxation of the boundary with its guests taken out again, in our DFT code (294 atoms): 28 s on one H200."]}